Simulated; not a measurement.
{"formula": "HoBi2O4Br", "space_group": "P4/mmm", "property": "Seebeck coefficient against doping and temperature", "of": {"carriers": "electrons"}, "method": {"name": "Boltzmann equation at a constant relaxation time, on r²SCAN's bands with spin–orbit coupling", "program": "VASP 6.6.1 and BoltzTraP2 26.3.1", "known_error": "In our only tests with gaps over 1 eV in r²SCAN, on three oxides and TiCoSb, whose gaps reach 2.2 eV, it fell short of all 14 measured coefficients, typically by a third."}, "notes": ["The bands are VASP's, with its own PAW files, since our DFT code can't give spin–orbit coupling with the PAW files that we made to hold 4f in the core. So their gap without the coupling can differ from the ground state's.", "BoltzTraP2 interpolated the bands from 166 k-points that symmetry leaves distinct, and misses further points near the edges by about 1 meV.", "Each mass is that of one parabolic band with as many electrons and the same conductivity or Seebeck coefficient.", "The values without an axis are for grains of all orientations side by side.", "While one sign of carrier conducts, the coefficient depends on how the relaxation time changes with energy, and not on its length. The second set of values has scattering in proportion to the density of states, which in doped crystals missed measurements by more, nearly always falling short, and sometimes had the wrong sign.", "The highest power factor is sought among the dopings of 10¹⁷ to 10²¹ per cm³ that give the coefficient the carriers' own sign, and leave the Fermi level within 0.5 eV of the gap.", "Doping only moves the Fermi level in the static crystal's bands, which is crude at 10²¹ per cm³. Phonon drag and polarons are left out, and whether the crystal can be so doped or so heated isn't calculated.", "The remaining notes are on the crystal's structure and ground state.", "Ho is calculated as trivalent, with its 4f electrons held in the core, so their moment and levels are left out. Its PAW file is pslibrary's, regenerated with an added f projector that was set by agreement with VASP.", "The gap in r²SCAN is typically 20 to 30% too narrow, by our tests.", "With spin–orbit coupling a gap in r²SCAN is usually too narrow, so it needn't be nearer the real one than the gap without.", "The ground state's values with spin–orbit coupling are our DFT code's without it, plus the changes that VASP finds in r²SCAN, since our DFT code can't add it with our PAW files that hold 4f electrons in the core."], "caution": "Some of these results are doubtful; see the notes after them.", "values": {"net_doping_per_cm3": [1e+18, 1e+19, 1e+20, 1e+21], "seebeck_coefficient_microvolt_per_K": {"300 K": [-340, -158, -45, null], "600 K": [-432, -240, -86, null], "900 K": [-487, -292, -122, null]}, "seebeck_coefficient_with_scattering_by_density_of_states_microvolt_per_K": {"300 K": [-290, -117, -22, null], "600 K": [-378, -189, -46, null], "900 K": [-430, -236, -71, null]}, "seebeck_coefficient_by_axis_microvolt_per_K": {"a": {"300 K": [-341, -158, -45, null], "600 K": [-433, -241, -89, null], "900 K": [-489, -294, -125, null]}, "c": {"300 K": [-339, -156, -41, null], "600 K": [-428, -235, -77, null], "900 K": [-477, -281, -104, null]}}, "conductivity_over_relaxation_time_1e18_per_ohm_m_s": {"300 K": [0.094, 0.93, 8.1, null], "600 K": [0.089, 0.88, 7.9, null], "900 K": [0.084, 0.83, 7.5, null]}, "conductivity_over_relaxation_time_by_axis_1e18_per_ohm_m_s": {"a": {"300 K": [0.11, 1.1, 9.9, null], "600 K": [0.11, 1.1, 9.7, null], "900 K": [0.1, 1.0, 9.4, null]}, "c": {"300 K": [0.056, 0.54, 4.5, null], "600 K": [0.052, 0.51, 4.3, null], "900 K": [0.047, 0.46, 3.9, null]}}, "undoped_seebeck_coefficient_microvolt_per_K": {"900 K": -534}, "undoped_seebeck_coefficient_with_scattering_by_density_of_states_microvolt_per_K": {"900 K": -910}, "undoped_seebeck_coefficient_by_axis_microvolt_per_K": {"a": {"900 K": -640}, "c": {"900 K": -181}}, "undoped_conductivity_over_relaxation_time_1e18_per_ohm_m_s": {"900 K": 0.00029}, "undoped_conductivity_over_relaxation_time_by_axis_1e18_per_ohm_m_s": {"a": {"900 K": 0.00034}, "c": {"900 K": 0.0002}}, "undoped_carriers_of_each_sign_per_cm3": {"900 K": 2700000000000000.0}, "fermi_level_above_the_conduction_band_bottom_eV": {"300 K": [-0.03, 0.04, 0.24, null], "600 K": [-0.13, 0.0, 0.22, null], "900 K": [-0.25, -0.06, 0.2, null]}, "conductivity_mass_in_electron_masses": {"300 K": [0.3, 0.3, 0.35, null], "600 K": [0.32, 0.32, 0.36, null], "900 K": [0.33, 0.34, 0.37, null]}, "seebeck_mass_in_electron_masses": {"300 K": [0.3, 0.31, 0.32, null], "600 K": [0.31, 0.31, 0.33, null], "900 K": [0.32, 0.32, 0.33, null]}, "highest_power_factor_over_relaxation_time_1e10_W_per_m_K2_s": {"300 K": 2.4, "600 K": 6.4, "900 K": 11}, "doping_at_that_power_factor_per_cm3": {"300 K": 2e+19, "600 K": 4e+19, "900 K": 7e+19}, "seebeck_coefficient_at_that_power_factor_microvolt_per_K": {"300 K": -130, "600 K": -136, "900 K": -141}, "gap_of_these_bands_eV": 1.64}, "structure": {"cell": {"a": 3.867, "c": 9.248}, "sites": [["Ho", "1a", 0, 0, 0], ["Bi", "2h", 0.5, 0.5, 0.2671], ["O", "4i", 0, 0.5, 0.1473], ["Br", "1b", 0, 0, 0.5]], "relaxed_in": "r²SCAN", "starting_structure": "a measured one from the Crystallography Open Database"}, "ground_state": {"method": "r²SCAN", "program": "our DFT code", "energy_above_hull_meV_per_atom": 0, "magnetic_order_without_4f_moments": "none"}, "repeats": [{"of": "Boltzmann transport at a constant relaxation time", "report": ["It gave no result. No second program here can calculate this crystal's bands in r²SCAN with spin–orbit coupling."]}], "notes_on_the_results": {"notes": ["The bands have a gap of 1.64 eV, against a gap of 1.82 eV without spin–orbit coupling. The 4f electrons of Ho are held in the core. That leaves out their moments, which would scatter the carriers, and their levels, which may lie in the gap and trap them.", "Within 0.3 eV of their bottom, the conduction bands have minima at Γ (one valley).", "The undoped values hang on the gap, and the coefficient above all on the assumption that electrons and holes have the same relaxation time. At 900 K they hold only for a perfect crystal, since a real one's defects can outnumber so few carriers. At 900 K the coefficient can be tens of μV/K off, since the sums count no state over 18 kT from the Fermi level. At 300 and 600 K the gap is too wide for the sums to give them.", "A null Seebeck coefficient at one doping is where the Fermi level would lie over 0.5 eV beyond the gap, which wasn't calculated.", "The remaining notes are on the crystal's structure and ground state.", "The ground state's band edges weren't searched for again with spin–orbit coupling, so its gap with that may be too wide."]}, "run_times": {"this_property": ["VASP, r²SCAN single point, 2 runs (8 atoms): 43 s (32 k-points, light settings) and 87 s (144 k-points) on 4 vCPUs (AMD EPYC).", "VASP, r²SCAN single point with band energies (8 atoms, 72 k-points, bands at 77 k-points): 3.8 min on 4 vCPUs (AMD EPYC).", "VASP, r²SCAN+SOC single point with band energies, 3 runs (8 atoms, 72 k-points): from 6.5 min (bands at 40 k-points) to 13 min (bands at 113 k-points) on 16 vCPUs (AMD EPYC), summing to 28 min.", "BoltzTraP2, band interpolation and Boltzmann transport (8 atoms, 7 bands, 166 irreducible k-points): 4 s on 4 vCPUs (AMD EPYC).", "BoltzTraP2, band interpolation and search for valleys (8 atoms, 7 bands, 166 irreducible k-points): 3 s on 4 vCPUs (AMD EPYC).", "Together these used 7.8 vCPU-hours."]}}